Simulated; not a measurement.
{"formula": "AgGaCr4Se8", "space_group": "F-43m", "property": "band gap and magnetic moments under pressure", "method": {"name": "r²SCAN, from cells of slightly less and more volume with the shape and atoms relaxed, at 0 K", "program": "dft", "known_error": "In our tests of r²SCAN on nine mostly stiff crystals without moments, the gap's dE/d ln V was on average 1.0 eV from the measured one and its dE/dP 7 meV per GPa, though a soft crystal's error per GPa can be many times that, and those tests say nothing of a magnet's slopes."}, "notes": ["The remaining notes are on the crystal's structure and ground state.", "r²SCAN can choose the wrong magnetic order, or give one to a crystal that really has none."], "caution": "The crystal's structure or ground state is in some doubt; see the notes after the results.", "values": {"gap_slope_with_pressure_meV_per_GPa": -14.9, "gap_slope_with_log_volume_eV": 1.11, "least_direct_gap_slope_with_log_volume_eV": 1.11, "log_moment_slope_with_log_volume": 0.48, "hydrostatic_bulk_modulus_GPa": 74.4}, "structure": {"cell": {"a": 10.648}, "sites": [["Ag", "4a", 0, 0, 0], ["Ga", "4c", 0.25, 0.25, 0.25], ["Cr", "16e", 0.6287, 0.6287, 0.6287], ["Se", "16e", 0.3838, 0.3838, 0.3838], ["Se", "16e", 0.8616, 0.8616, 0.8616]], "relaxed_in": "r²SCAN", "starting_structure": "a guess, made by putting other elements into another crystal's structure, and relaxing or resizing it with learned potentials"}, "ground_state": {"method": "r²SCAN", "program": "dft", "energy_above_hull_meV_per_atom": 0, "band_gap_eV": 0.12, "magnetic_order": "ferromagnetic"}, "notes_on_the_results": {"notes": ["With 1% less and more volume (steps of 0.01 in ln V), and the shape and atoms relaxed, in the same magnetic order, the pressure changes by +0.76 and −0.73 GPa, which is a bulk modulus of 74.4 GPa.", "The r²SCAN gap changes by −11 meV when squeezed and by +11 meV when stretched, so dE/d ln V is 1.11 eV and dE/dP is −14.9 meV per GPa.", "The gap stays direct, so the least direct gap has nearly the same slope.", "The integral of the spin density's size, which is 1.03 μB per atom, changes by −0.48% when squeezed and by +0.49% when stretched, so d ln m/d ln V is 0.48. The net moment doesn't change.", "The remaining notes are on the crystal's structure and ground state.", "The gap depends on the magnetic order: on the k-points of the final runs in r²SCAN, an order with opposed spins at +1.1 meV per Cr has a gap about 0.6 eV wider than the given order's.", "Calculated moments can open a gap as narrow as this crystal's in one that is really a metal, as r²SCAN's do in TaSe₂, though a real gap may also be wider."]}, "run_times": {"this_property": ["r²SCAN relaxation in a fixed cell, 3 runs (14 atoms, 5×5×5 k-mesh, spin-polarised, 3 steps): 22 to 25 s each on 16 vCPUs (AMD EPYC), summing to 71 s.", "r²SCAN single point with band energies, 3 runs (14 atoms, 5×5×5 k-mesh, bands at 33 k-points, spin-polarised): 24 to 28 s each on 16 vCPUs (AMD EPYC), summing to 76 s.", "Together these used 39 vCPU-minutes."]}}